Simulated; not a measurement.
{"series": "Hf(CH3)Cp2* → HfCp2* + CH3* (Cp is cyclopentadienyl, C5H5), on the clean faces of conductors", "what_changes": "the face", "about": "These values are gathered from the members' own records, and the series may have further members that aren't given here. A pair of members is compared in the methods that have both. The methods disagree on it if two put it in opposite orders, each by more than any stated margin, and it's otherwise too close to tell if one is within that margin. Signs are counted likewise. A percentage is null where the mean size is within the margin. Agreement between methods doesn't show that they're right.", "quantities": [{"quantity": "the reaction's energy, in eV", "methods_and_checks": ["Plane-wave PAW DFT. rev-vdW-DF2 made the structures and vibrations, from starts that learned potentials proposed, and r²SCAN+rVV10, optB88-vdW and RPBE are single points on those structures. optB88-vdW is close kin to rev-vdW-DF2, so their agreement shows little, and RPBE has no dispersion, so it binds large fragments too weakly. A star marks what is adsorbed. Each fragment is alone in its cell on a clean face, where a film that grows is crowded and rough. Energies are electronic, with no zero-point energy unless they say so. Against 9 binding energies of H, O and small molecules on Ru, Rh and Ir, derived from measurements, the mean absolute error was 0.33 eV (29% of the mean size) in rev-vdW-DF2, 0.49 (43%) in r²SCAN+rVV10, 0.33 (29%) in optB88-vdW and 0.29 (25%) in RPBE. In rev-vdW-DF2, all of them were too strong. RPBE's error is mostly that of NH₃ and two alkanes, which it binds too weakly or not at all. In rev-vdW-DF2, 7 differences between them of over 0.2 eV (0.61 on average) were 25% off, and 100% had the right sign. So rev-vdW-DF2 missed our pass mark (0.2 eV and 25%, with differences under 50% off and 85% right in sign). Trends between faces are barely tested. No measured case had a halogen, a precursor or a large ligand, or was on Mo or a compound. In all 26 whole reactions that were checked against tabulated enthalpies (of metal halides, carbonyls and RuO₄), all four methods put the way from the gaseous precursor to the film too far uphill, by a mean 1.6 to 1.9 eV a molecule (47% to 57% of the mean size). Their spread doesn't show this error, and how it's shared among the steps is unknown."], "members": [{"member": "HfN(100)", "r²SCAN+rVV10": -0.29, "optB88-vdW": -0.24, "RPBE": -0.53}, {"member": "HfSi(210)", "rev-vdW-DF2": 0.72, "r²SCAN+rVV10": 0.79, "optB88-vdW": 0.81, "RPBE": 0.67}]}, {"quantity": "the barrier, as the rise from the reactants to the highest of them, the top and the products, in eV", "methods_and_checks": ["Plane-wave PAW DFT. rev-vdW-DF2 made the structures and vibrations, from starts that learned potentials proposed, and r²SCAN+rVV10, optB88-vdW and RPBE are single points on those structures. optB88-vdW is close kin to rev-vdW-DF2, so their agreement shows little, and RPBE has no dispersion, so it binds large fragments too weakly. A star marks what is adsorbed. Each fragment is alone in its cell on a clean face, where a film that grows is crowded and rough. Energies are electronic, with no zero-point energy unless they say so. Against 15 barriers of small molecules on Ru, Rh, Ir and NiAl, derived from measurements (three are those of functionals that match molecular beams, one of them RPBE), the mean absolute error was 0.41 eV (46% of the mean size) in rev-vdW-DF2, 0.50 (55%) in r²SCAN+rVV10, 0.35 (39%) in optB88-vdW and 0.16 (18%) in RPBE. On average rev-vdW-DF2 put the 7 from the gas 0.56 eV (77%) too low, the 5 splittings on the surface 0.29 eV (31%) too low and the 3 recombinations 0.28 eV (22%) too high. In rev-vdW-DF2, 29 differences between them of over 0.2 eV (0.87 on average) were 58% off, and 86% had the right sign. So rev-vdW-DF2 missed our pass mark (0.2 eV and 25%, with differences under 50% off and 85% right in sign). RPBE met it. Trends between faces are barely tested. No measured case had a halogen, a precursor or a large ligand, or was on Mo or a silicide. In all 26 whole reactions that were checked against tabulated enthalpies (of metal halides, carbonyls and RuO₄), all four methods put the way from the gaseous precursor to the film too far uphill, by a mean 1.6 to 1.9 eV a molecule (47% to 57% of the mean size). Their spread doesn't show this error, and how it's shared among the steps is unknown."], "members": [{"member": "HfN(100)", "note": "On a rigid slab the saddle has no imaginary mode, so its lowest one is left out of the rates.", "r²SCAN+rVV10": 0.42, "optB88-vdW": 0.42, "RPBE": 0.38}, {"member": "HfSi(210)", "rev-vdW-DF2": 1.03, "r²SCAN+rVV10": 1.09, "optB88-vdW": 0.93, "RPBE": 0.67}]}]}